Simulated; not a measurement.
{"formula": "ScHfGa6", "space_group": "P4/mmm", "property": "Bader charges", "method": {"name": "r²SCAN, with Bader's analysis of the density", "program": "our DFT code", "known_error": "In our tests on over 100 crystals, our DFT code's and VASP's mean charges of an element differed by 0.01 e in the median, and by about 0.3 e at most, in perchlorates, where our DFT code's match a calculation with all the electrons."}, "notes": ["A Bader charge is not an oxidation state: in a salt it's usually smaller, and in an alloy it also counts how the atoms share the space.", "Our own script averages the atoms' charges, and gives any maximum of the density on a bond between two like atoms of a non-metal or metalloid to those atoms.", "Electrons between the atoms, as in an electride, count as an atom's unless the density has a maximum there.", "The values leave out spin–orbit coupling."], "structure": {"cell": {"a": 4.066, "c": 8.138}, "sites": [["Sc", "1a", 0, 0, 0], ["Hf", "1b", 0, 0, 0.5], ["Ga", "1c", 0.5, 0.5, 0], ["Ga", "1d", 0.5, 0.5, 0.5], ["Ga", "4i", 0, 0.5, 0.2488]], "relaxed_in": "r²SCAN", "starting_structure": "a calculated one from the Alexandria database"}, "values": {"mean_charges_e": {"Sc": 1.4, "Hf": 1.31, "Ga": -0.45}, "mean_basin_volumes_Å3": {"Sc": 11.1, "Hf": 15.0, "Ga": 18.1}}, "ground_state": {"method": "r²SCAN", "program": "our DFT code", "energy_above_hull_meV_per_atom": 10, "magnetic_order": "none"}, "run_times": {"this_property": ["Our DFT code, r²SCAN single point with Bader charges (8 atoms, 648 k-points): 13 s on 4 vCPUs (AMD EPYC)."]}}